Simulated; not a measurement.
{"material": "amorphous SiO₂/largely crystalline HfO₂ with an oxide layer of Pm", "family": "dipole layers between amorphous silica and largely crystalline hafnia", "design": {"dopant": "Pm", "codopant": null, "share": 50}, "added_cations_1e14_per_cm2": {"Pm": 7.26}, "method": "Learned potentials made this structure. NEP89 quenched the two films, and PET-MAD relaxed them, and then, with every mass set to 25 u, melted the middle of the stack at 5000 K, held it at 3200 K for 4.5 ps, cooled it to 1400 K in 9 ps and then to 100 K, and relaxed it. r²SCAN in our DFT code at 500 eV (PAW, Γ point, dipole correction) then relaxed it for up to 12 steps, towards 0.12 eV/Å. Atoms tagged 0 stayed where the potentials put them, and those tagged 2 moved as one body. The undoped stacks' and crystalline oxides' values were calculated beforehand in our DFT code, with the same PAW files. A threshold shift is the vacuum step of a blank, which is the same stack with a layer of HfO₂, less this stack's. The learned potential is poor for open 4f shells, so it melted La in place of Pm, and only the DFT relaxation tells the two apart. There Pm is trivalent, with its 4f electrons held in the core, so their levels are left out of the gap.", "check_against_measurements": "This method missed its check: for six elements, differences between mean shifts were 0.32 V off, where 0.25 was allowed and predicting no change gives 0.44. That supports a large change's direction, and not its size. The other quantities are unchecked. No measured shift was compared for Pm.", "limits": "There is no silicon channel, gate metal or fixed charge, and the layer was put at the interface by hand. The potentials have no explicit long-range electrostatics. PET-MAD's energies favour large dipoles more than r²SCAN's do, so it probably exaggerates differences between layers. The slab's free faces can set its gap. The melt's height is fixed by an assumed volume for each oxide, which the added thickness mostly repeats.", "note": "This is one small glass. Its step scatters from glass to glass by 0.6 to 1.2 V, depending on the layer, so only the mean of many is a prediction. A state's shares are as our DFT code divides it among the atoms, and another division would give other shares.", "caution": "Some of these results are doubtful; see the notes after them.", "zero_of_the_shifts": "The blank only adds HfO₂ to HfO₂, which should shift nothing, yet its vacuum step lies 0.26 ± 0.05 V from that of the stack with no layer, for an unknown cause. So the zero of these shifts is unsure by about that much, and those from the blank were mostly more negative than the measured ones.", "threshold_shift_of_all_cells_V": {"mean": -0.532, "standard_error": 0.08, "cells": 127, "mean_from_the_stack_with_no_layer": -0.267}, "r2SCAN": {"vacuum_step_hafnia_less_silica_eV": -0.918, "slab_gap_eV": 3.882, "highest_filled_state_shares": {"O": 0.95, "Si": 0.0, "Hf": 0.03, "Pm": 0.02}, "lowest_empty_state_shares": {"O": 0.41, "Si": 0.0, "Hf": 0.57, "Pm": 0.03}, "threshold_shift_V": -0.372, "largest_force_left_eV_per_angstrom": 0.159, "dopants": {"Pm": {"effective_coordination_number": 5.69, "oxygen_bond_angstrom": 2.4, "share_of_its_oxygens_on_Si": 0.3, "share_of_its_oxygens_on_Hf": 0.78}}, "Si_O_Si_bridges": 42, "oxygens_on_one_Si": 12, "O_O_bonds": 0}, "structure_from_the_learned_potentials": {"cell_angstrom": [10.5, 10.5, 30.0], "elements": "O Si O Si O O O Si Si Si Si O O O O O O O Si O O O O O O O O Si Si O O O Si Si Si Si O O O O O Si O Si Si O O Si O O O Si Si Si O O Si O O O O O O O O O O Si Si O O Si O O O Hf Hf O O O O Hf Hf O O Hf O O O Hf Hf O Hf O O O O O O Hf Hf Hf O Hf Hf O O O O O O O O O Hf Hf Hf O O O O Hf Hf O O O Hf O O Hf O Hf Hf O Hf O O O O Hf O O O O Pm Pm Pm Pm O O O O O Pm Pm Pm O O O O O O O Pm", "tags": "00011100100010000111001100100010110000110000111000011111110011111011111012211122112222122111112111222211121111111112222122222211112121212212222211111111111111111111", "positions_angstrom": [[5.39, 8.342, 6.105], [2.246, 3.444, 6.188], [2.34, 6.485, 8.173], [3.647, 8.882, 11.246], [9.063, 5.315, 10.876], [6.886, 10.098, 14.522], [1.194, 2.421, 5.471], [0.856, 8.887, 6.687], [7.713, 4.596, 10.375], [4.861, 2.137, 6.803], [2.404, 6.354, 6.543], [0.125, 1.775, 7.796], [9.386, 9.58, 10.813], [1.341, 10.381, 6.249], [5.27, 7.155, 8.42], [6.27, 3.005, 6.815], [5.158, 4.375, 8.663], [3.249, 3.86, 10.274], [2.059, 0.871, 11.191], [5.286, 5.919, 13.338], [3.773, 2.955, 5.896], [7.704, 4.504, 8.699], [9.7, 0.314, 13.222], [2.868, 1.227, 17.117], [3.962, 6.274, 6.175], [1.108, 8.76, 8.284], [2.615, 7.984, 10.305], [6.443, 4.4, 7.668], [5.823, 9.786, 6.718], [7.312, 9.922, 6.129], [7.259, 0.529, 10.416], [1.628, 7.661, 5.948], [6.807, 6.174, 12.764], [6.724, 1.845, 11.204], [0.986, 2.712, 8.776], [5.941, 8.342, 9.276], [6.418, 5.698, 6.676], [5.719, 9.681, 8.347], [3.461, 0.009, 11.063], [10.484, 8.224, 12.927], [4.353, 1.982, 8.354], [0.433, 1.247, 6.292], [5.031, 0.62, 6.245], [8.786, 10.09, 6.682], [10.182, 9.643, 12.213], [5.107, 8.467, 10.65], [3.524, 8.162, 12.68], [1.553, 7.498, 9.186], [9.752, 8.802, 6.419], [9.444, 0.815, 5.83], [1.853, 4.984, 5.853], [1.594, 3.492, 12.883], [0.092, 5.095, 10.497], [7.245, 8.5, 14.507], [1.17, 10.138, 11.728], [1.981, 2.008, 12.339], [6.636, 1.228, 14.342], [5.35, 2.449, 10.631], [0.121, 3.906, 9.423], [8.699, 10.322, 8.297], [7.506, 8.388, 9.624], [6.597, 5.559, 11.176], [8.008, 5.456, 13.501], [0.518, 6.558, 9.965], [1.589, 1.625, 9.843], [2.088, 3.343, 7.787], [1.012, 4.695, 11.793], [8.212, 9.876, 9.776], [4.438, 3.147, 9.486], [7.76, 3.088, 10.974], [6.466, 1.518, 12.753], [5.295, 6.881, 6.818], [2.915, 4.218, 13.378], [7.782, 0.56, 24.525], [7.454, 9.31, 22.712], [4.745, 6.867, 18.492], [7.142, 9.343, 19.874], [1.265, 7.707, 20.841], [10.223, 0.565, 24.474], [4.925, 9.316, 22.515], [6.696, 6.196, 18.586], [4.414, 7.227, 14.729], [1.092, 4.06, 23.0], [2.531, 4.059, 24.527], [4.972, 7.564, 24.474], [8.928, 5.81, 24.1], [3.19, 7.978, 17.777], [7.782, 4.06, 24.529], [2.205, 2.31, 22.713], [2.027, 2.304, 20.465], [7.651, 5.826, 20.211], [3.614, 1.102, 20.1], [9.879, 1.716, 14.715], [5.234, 8.974, 19.052], [2.532, 0.559, 24.527], [4.358, 6.044, 16.365], [8.847, 0.059, 20.273], [6.383, 0.766, 20.746], [7.454, 2.311, 22.713], [3.676, 5.809, 24.102], [3.677, 9.308, 24.1], [6.342, 4.061, 23.002], [9.428, 5.421, 16.487], [2.282, 5.653, 20.153], [10.427, 4.256, 17.695], [2.204, 9.31, 22.712], [7.504, 9.466, 17.947], [8.921, 7.856, 19.802], [8.698, 8.083, 15.022], [1.1, 4.098, 20.949], [5.376, 2.539, 18.273], [6.684, 3.995, 20.809], [3.86, 9.124, 15.218], [3.402, 5.311, 18.469], [5.141, 2.448, 20.185], [1.091, 0.56, 23.001], [8.928, 2.31, 24.102], [10.223, 4.065, 24.471], [10.177, 2.317, 22.516], [9.016, 4.482, 19.349], [7.783, 7.56, 24.526], [1.092, 7.56, 22.999], [8.927, 9.31, 24.101], [2.532, 7.558, 24.525], [10.176, 9.319, 22.515], [10.176, 5.819, 22.515], [0.974, 0.946, 17.457], [0.927, 5.9, 18.615], [0.702, 2.4, 18.958], [2.193, 6.395, 16.872], [2.204, 5.809, 22.712], [10.363, 9.221, 20.317], [6.342, 7.56, 23.001], [2.447, 6.746, 14.764], [6.341, 0.559, 23.0], [6.179, 7.926, 15.607], [7.455, 5.809, 22.714], [10.223, 7.565, 24.471], [1.146, 0.443, 20.945], [3.677, 2.309, 24.102], [4.927, 2.316, 22.518], [4.972, 4.064, 24.473], [4.973, 0.562, 24.473], [4.926, 5.819, 22.517], [8.739, 2.353, 20.47], [1.654, 9.024, 14.554], [3.602, 5.593, 11.684], [3.987, 3.346, 16.651], [6.946, 7.82, 13.021], [0.626, 7.6, 16.236], [5.391, 1.584, 15.305], [0.552, 9.764, 18.516], [1.699, 4.388, 16.6], [10.003, 6.101, 14.313], [5.149, 10.122, 16.79], [3.314, 9.234, 20.377], [10.146, 2.42, 16.675], [0.466, 0.257, 15.633], [3.524, 3.698, 20.414], [0.323, 3.315, 13.879], [7.967, 1.979, 14.849], [6.667, 7.551, 20.916], [3.841, 6.954, 20.308], [9.066, 7.742, 17.34]]}, "structure_after_r2SCAN": {"cell_angstrom": [10.5, 10.5, 30.0], "elements": "O Si O Si O O O Si Si Si Si O O O O O O O Si O O O O O O O O Si Si O O O Si Si Si Si O O O O O Si O Si Si O O Si O O O Si Si Si O O Si O O O O O O O O O O Si Si O O Si O O O Hf Hf O O O O Hf Hf O O Hf O O O Hf Hf O Hf O O O O O O Hf Hf Hf O Hf Hf O O O O O O O O O Hf Hf Hf O O O O Hf Hf O O O Hf O O Hf O Hf Hf O Hf O O O O Hf O O O O Pm Pm Pm Pm O O O O O Pm Pm Pm O O O O O O O Pm", "tags": "00011100100010000111001100100010110000110000111000011111110011111011111012211122112222122111112111222211121111111112222122222211112121212212222211111111111111111111", "positions_angstrom": [[5.39, 8.342, 6.105], [2.246, 3.444, 6.188], [2.34, 6.485, 8.173], [3.656, 8.915, 11.163], [9.066, 5.316, 10.869], [6.818, 10.089, 14.644], [1.194, 2.421, 5.471], [0.856, 8.887, 6.687], [7.692, 4.629, 10.37], [4.861, 2.137, 6.803], [2.404, 6.354, 6.543], [0.125, 1.775, 7.796], [9.453, 9.547, 10.697], [1.341, 10.381, 6.249], [5.27, 7.155, 8.42], [6.27, 3.005, 6.815], [5.158, 4.375, 8.663], [3.256, 3.926, 10.31], [1.982, 0.847, 11.21], [5.132, 5.773, 13.14], [3.773, 2.955, 5.896], [7.704, 4.504, 8.699], [9.444, 0.287, 13.062], [2.897, 1.184, 16.972], [3.962, 6.274, 6.175], [1.108, 8.76, 8.284], [2.637, 8.016, 10.245], [6.443, 4.4, 7.668], [5.823, 9.786, 6.718], [7.312, 9.922, 6.129], [7.296, 0.555, 10.372], [1.628, 7.661, 5.948], [6.652, 6.142, 12.71], [6.703, 1.838, 11.172], [0.986, 2.712, 8.776], [5.941, 8.342, 9.276], [6.418, 5.698, 6.676], [5.719, 9.681, 8.347], [3.395, 0.027, 11.041], [10.355, 8.184, 12.868], [4.353, 1.982, 8.354], [0.433, 1.247, 6.292], [5.031, 0.62, 6.245], [8.786, 10.09, 6.682], [10.084, 9.616, 12.169], [5.14, 8.553, 10.645], [3.511, 8.153, 12.56], [1.553, 7.498, 9.186], [9.752, 8.802, 6.419], [9.444, 0.815, 5.83], [1.853, 4.984, 5.853], [1.472, 3.444, 12.914], [0.085, 5.09, 10.496], [7.124, 8.492, 14.755], [1.134, 10.106, 11.838], [1.832, 1.977, 12.347], [6.56, 1.195, 14.281], [5.322, 2.418, 10.609], [0.121, 3.906, 9.423], [8.699, 10.322, 8.297], [7.504, 8.388, 9.623], [6.619, 5.681, 11.082], [7.883, 5.485, 13.424], [0.56, 6.551, 10.007], [1.54, 1.608, 9.855], [2.088, 3.343, 7.787], [0.968, 4.701, 11.827], [8.211, 9.874, 9.756], [4.415, 3.176, 9.502], [7.702, 3.129, 11.002], [6.435, 1.378, 12.68], [5.295, 6.881, 6.818], [2.806, 4.078, 13.468], [8.105, 0.418, 24.078], [7.776, 9.168, 22.265], [5.023, 6.884, 17.888], [7.431, 9.247, 19.467], [1.638, 7.602, 20.404], [10.545, 0.423, 24.027], [5.248, 9.174, 22.068], [6.924, 6.084, 18.16], [4.51, 7.383, 14.467], [1.414, 3.918, 22.553], [2.854, 3.917, 24.08], [5.295, 7.422, 24.027], [9.25, 5.668, 23.653], [3.342, 7.918, 17.288], [8.104, 3.918, 24.082], [2.527, 2.168, 22.266], [2.32, 2.142, 19.998], [7.837, 5.689, 19.795], [3.933, 0.892, 19.764], [9.776, 1.667, 14.55], [5.469, 8.972, 18.616], [2.855, 0.417, 24.08], [4.466, 5.915, 15.909], [9.165, -0.042, 19.93], [6.728, 0.662, 20.31], [7.777, 2.169, 22.266], [3.999, 5.667, 23.654], [4.0, 9.166, 23.653], [6.664, 3.919, 22.555], [9.595, 5.359, 16.258], [2.598, 5.579, 19.706], [10.577, 4.159, 17.421], [2.527, 9.168, 22.265], [7.947, 9.304, 17.635], [9.229, 7.691, 19.502], [8.583, 7.939, 15.022], [1.471, 3.971, 20.507], [5.502, 2.229, 17.799], [6.947, 3.814, 20.37], [3.828, 9.251, 14.907], [3.657, 5.252, 18.002], [5.428, 2.267, 19.721], [1.413, 0.418, 22.554], [9.25, 2.168, 23.655], [10.545, 3.923, 24.024], [10.499, 2.175, 22.069], [9.257, 4.353, 19.04], [8.105, 7.418, 24.079], [1.414, 7.418, 22.552], [9.25, 9.168, 23.654], [2.854, 7.416, 24.078], [10.498, 9.177, 22.068], [10.498, 5.677, 22.068], [0.987, 0.816, 17.146], [1.145, 5.844, 18.238], [0.742, 2.204, 18.713], [2.357, 6.263, 16.464], [2.527, 5.667, 22.265], [10.647, 9.095, 19.922], [6.664, 7.418, 22.554], [2.603, 6.684, 14.351], [6.664, 0.417, 22.553], [6.006, 8.014, 15.86], [7.777, 5.667, 22.267], [10.546, 7.423, 24.024], [1.501, 0.233, 20.482], [4.0, 2.167, 23.655], [5.249, 2.174, 22.071], [5.294, 3.922, 24.026], [5.295, 0.42, 24.026], [5.248, 5.677, 22.07], [9.016, 2.217, 20.117], [1.697, 8.922, 14.265], [3.287, 5.601, 11.892], [4.066, 3.324, 16.354], [6.535, 7.758, 13.33], [0.757, 7.468, 15.769], [5.233, 1.611, 15.084], [0.604, 9.531, 18.01], [1.86, 4.217, 16.324], [9.874, 6.127, 14.135], [4.848, 10.273, 16.641], [3.667, 9.061, 20.103], [10.135, 2.295, 16.475], [0.611, 0.257, 15.243], [3.82, 3.515, 19.851], [0.122, 3.334, 13.79], [7.872, 1.979, 14.779], [6.924, 7.439, 20.485], [4.181, 6.873, 19.776], [9.466, 7.649, 17.164]]}, "notes_on_the_results": {"known_limit": "Where our DFT code holds a lanthanide's 4f shell in the core, it uses pslibrary's PAW files with an added f projector. That projector was set by agreement with VASP, so a repeat in VASP isn't wholly independent. "}, "run_times": ["melt and quench of 2 cells with the learned potential PET-MAD, 64 runs (164 atoms): 2,072 to 5,028 s each on 4 vCPUs (AMD EPYC, Intel Xeon).", "r²SCAN relaxation in our DFT code, 128 runs (164 atoms): 156 to 1,005 s each on 16 vCPUs (AMD EPYC, Intel Xeon).", "HSE06 single point in our DFT code, 4 runs (164 atoms): 430 to 716 s each on 16 vCPUs (AMD EPYC, Intel Xeon)."]}